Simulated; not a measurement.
{"formula": "Ba5Ga4Se10", "space_group": "Fmm2", "property": "refractive index and optical absorption", "method": {"name": "r²SCAN+rVV10 by independent particles, moved to HSE06's gap, without excitons, local fields, phonons or spin–orbit coupling", "program": "dft", "known_error": "In our tests on 54 crystals with direct gaps over 1.2 eV, it missed the refractive index measured below the gap by 3% on average, while Abbe numbers were about a quarter too high, and absorption near the edge was often only half the measured."}, "notes": ["The onsets share the error of HSE06's gap. In our tests on 150 semiconductors to which it gave 1 to 4 eV, HSE06 missed the measured gap by 0.3 eV on average, and was up to about 1 eV too narrow in ionic ones.", "Coordinates of k are in the reciprocal axes of the conventional cell.", "The remaining notes are on the crystal's structure and ground state.", "The gap in r²SCAN+rVV10 is typically 20 to 30% too narrow, by our tests."], "structure": {"cell": {"a": 12.485, "b": 14.039, "c": 12.271}, "sites": [["Ba", "4a", 0, 0, 0], ["Ba", "8b", 0.25, 0.25, 0.099], ["Ba", "8d", 0.1443, 0, 0.3519], ["Ga", "8c", 0, 0.2509, 0.3438], ["Ga", "8d", 0.098, 0, 0.716], ["Se", "8c", 0, 0.1472, 0.1922], ["Se", "8c", 0, 0.1534, 0.4996], ["Se", "8d", 0.2465, 0, 0.5972], ["Se", "16e", 0.1524, 0.1416, 0.8372]], "relaxed_in": "r²SCAN+rVV10", "starting_structure": "a calculated one from the Materials Project"}, "values": {"refractive_index_at_long_wavelengths": 2.48, "electronic_permittivity": 6.17, "refractive_index_at_589_nm": 2.65, "refractive_index_at_589_nm_by_polarisation": {"along a": 2.65, "along b": 2.68, "along c": 2.63}, "birefringence_at_long_wavelengths": 0.033, "birefringence_at_589_nm": 0.044, "abbe_number": 11, "onset_of_direct_absorption_at_1_per_μm_eV": 3.19, "onset_above_band_gap_eV": 0.35, "onset_of_direct_absorption_at_10_per_μm_eV": 3.37, "direct_absorption_at_589_nm_per_μm": 0, "efficiency_of_an_ideal_solar_cell_0.5_μm_thick_by_direct_absorption_percent": 2.8}, "ground_state": {"method": "r²SCAN+rVV10", "program": "dft", "energy_above_hull_meV_per_atom": 2, "magnetic_order": "none"}, "notes_on_the_results": {"notes": ["Every transition is moved up by 0.51 eV, which makes the least direct gap 2.85 eV, as in HSE06. That is also its band gap, to within 0.02 eV.", "The transition across r²SCAN+rVV10's least direct gap, at a point near k = (0.52, 0.98, 0), is forbidden or nearly so: its Kane energy 2|p|²/m is under 0.01 eV. The first transition at that point whose mean Kane energy is 1 eV or more lies 1.18 eV higher.", "Direct absorption that is under 1 per μm, but can still matter in a thick piece, begins at the least direct gap of 2.85 eV.", "The polarisations' onsets lie close together: their spread, from where one reaches 1 per μm to where all do, is 0.04 eV.", "Up to 10 eV, the mean ε₂, smoothed by 0.1 eV, has a peak of 10 at 6.1 eV.", "Sunlight (AM1.5G) offers 2.8 mA/cm² above the band gap of 2.84 eV, of which a film 500 nm thick on a mirror, with no reflection at its front, absorbs 1.2. With only the radiative loss of a perfect absorber with that gap, a film's efficiency would be 2.8%."]}, "run_times": {"this_property": ["HSE06 single point with band energies (19 atoms, 16 k-points, bands at 2 k-points): 48 s on 16 vCPUs (AMD EPYC).", "r²SCAN+rVV10 single point with independent-particle optics (19 atoms, 32 k-points, 252 bands, k·p interpolation between the k-points): 2.8 min on 4 vCPUs (AMD EPYC).", "r²SCAN+rVV10 single point with independent-particle optics (19 atoms, 32 k-points, 1 k-point for the optics, 60 empty bands): 1.9 min on 4 vCPUs (AMD EPYC).", "Together these used 32 vCPU-minutes."]}}